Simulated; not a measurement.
{"material": "amorphous Si₆₁K₃₀Mg₉ oxide", "nominal_atomic_percent": {"K": 12.2, "Mg": 3.66, "O": 59.35, "Si": 24.8}, "how_its_cells_were_made": "The learned potential PET-MAD-S 1.6 cooled 6 melts of about 99 atoms (starting temperature 3300 to 4200 K) at 74 to 93 K/ps, with its pressure corrected to DFT's, to 45% of their starting temperature, and then to 300 K in a few ps. VASP, in r²SCAN+rVV10 without spin, then relaxed each glass's atoms and volume at 0 K. Springs kept the hot anions from pairing. So fast a quench leaves more disorder than a real glass has, and the composition may really crystallise or unmix.", "cell": "Number 3 of 6. One cell's values scatter about the glass's.", "atoms_in_the_cell": {"K": 12, "Mg": 4, "O": 58, "Si": 24}, "structure": {"method": "A learned potential's quench, last relaxed in r²SCAN+rVV10 by our DFT code.", "cubic_cell_side_angstrom": 11.464, "positions_angstrom": {"K": [[8.66, 4.72, 2.53], [6.58, 0.69, 3.01], [2.72, 9.25, 8.89], [5.39, 0.91, 7.77], [11.31, 0.45, 1.39], [0.29, 8.43, 0.62], [4.79, 5.15, 7.65], [4.89, 5.31, 3.92], [2.23, 2.3, 2.74], [5.57, 4.12, 10.9], [10.15, 4.61, 10.86], [1.57, 3.71, 6.64]], "Mg": [[3.72, 10.44, 1.47], [7.44, 3.01, 5.42], [6.05, 11.07, 10.81], [1.26, 6.14, 9.19]], "O": [[0.4, 8.06, 9.45], [4.15, 11.28, 10.17], [3.4, 1.13, 5.13], [7.15, 6.77, 6.77], [7.66, 5.61, 11.42], [1.23, 5.79, 2.37], [5.65, 10.13, 0.98], [10.83, 9.64, 5.1], [5.97, 1.79, 5.46], [6.56, 3.36, 8.33], [10.84, 2.27, 5.45], [3.99, 3.62, 5.76], [6.83, 10.0, 9.5], [7.65, 0.77, 11.21], [10.14, 0.34, 3.77], [2.99, 8.73, 0.89], [4.05, 10.16, 5.96], [7.28, 4.91, 4.93], [8.78, 4.92, 8.42], [8.3, 10.1, 4.68], [9.6, 0.18, 6.34], [8.77, 2.71, 9.72], [0.85, 6.06, 11.22], [3.36, 6.06, 0.79], [3.21, 2.21, 10.45], [8.26, 7.36, 4.47], [7.32, 8.98, 2.65], [8.81, 2.64, 7.07], [11.01, 2.64, 2.74], [1.47, 0.36, 9.72], [9.53, 5.66, 6.04], [4.11, 10.74, 3.32], [3.27, 7.23, 3.07], [2.46, 0.29, 0.73], [1.82, 6.16, 5.0], [5.36, 7.55, 1.6], [2.0, 3.86, 0.61], [2.46, 6.6, 7.69], [2.56, 4.59, 9.52], [1.49, 8.5, 6.15], [10.35, 0.84, 10.45], [8.47, 0.33, 8.69], [7.1, 7.26, 9.29], [6.06, 8.75, 4.94], [11.37, 5.19, 8.09], [4.69, 2.71, 3.32], [0.88, 8.19, 3.58], [8.61, 2.47, 3.99], [9.63, 9.58, 9.35], [9.8, 7.33, 7.94], [0.64, 2.77, 10.13], [7.46, 8.29, 0.2], [3.9, 7.51, 5.69], [1.79, 10.57, 4.56], [7.94, 9.23, 7.42], [11.16, 1.56, 7.99], [9.52, 7.26, 10.51], [5.41, 8.5, 7.53]], "Si": [[8.73, 1.12, 10.11], [6.43, 8.76, 1.32], [3.39, 11.04, 4.69], [9.72, 10.8, 4.97], [8.21, 10.17, 8.75], [2.12, 3.42, 10.47], [0.16, 1.34, 9.54], [4.56, 2.39, 4.9], [7.5, 8.77, 4.22], [8.04, 6.15, 5.56], [6.95, 7.99, 7.85], [9.97, 5.74, 7.62], [10.1, 1.66, 6.76], [10.29, 8.09, 9.28], [2.39, 7.14, 6.23], [0.89, 9.26, 4.85], [8.12, 3.44, 8.4], [10.15, 2.04, 3.91], [4.87, 8.76, 6.01], [2.86, 0.62, 10.68], [1.77, 6.81, 3.51], [7.89, 7.02, 10.73], [3.74, 7.48, 1.51], [1.83, 5.47, 0.83]]}}, "density": {"method": "The volume that VASP's r²SCAN+rVV10 gave after the learned potential's quench.", "known_error": "It was 4% from the measured density (root mean square) in 45 oxide glasses and dense films.", "g_per_cm3": 2.39}, "thermal_conductivity": {"method": "Calculated by the harmonic theory of Allen and Feldman, in r²SCAN+rVV10 without spin, by our plane-wave PAW DFT code. That relaxed the cell's atoms again at its volume, to 0.003 eV/Å, and found its force constants by perturbation theory, at 500 eV and Γ. They were interpolated to 4×4×4 wavevectors, with the long-ranged forces of the Born charges. A mode's diffusivity sums its couplings to the others by the heat flux, and we gave that sum's delta function a Gaussian's standard deviation of 1.3 meV, which is four spacings of the lower half of the modes. The modes have Bose–Einstein statistics, and the structure is frozen at every temperature. Anharmonicity, the long free paths of sound waves, any electrons' heat and a film's interfaces are left out.", "known_error": "It usually reads low, and it failed its check on films. For about 55 bulk oxide glasses at room temperature, it gave a median 0.8 of the measured value, and 0.65 to 1.1 for eight in ten. About a quarter of those were measured as diffusivities, which we multiplied by our own heat capacities. For 19 oxide and nitride films the median was 0.8 too, but that range was 0.5 to 1.6, and it predicted the changes between one laboratory's films no better than assuming none. In–Zn and In–Ga–Zn oxides read 0.45 to 0.75, and no oxide of Hf or Zr could be checked. Other temperatures are nearly unchecked, and the cold values can be much lower still, as Si₃N₄'s was at 100 K.", "at_300_k_w_per_m_k": 0.693, "along_x_y_and_z_at_300_k_w_per_m_k": [0.704, 0.719, 0.655], "by_temperature_w_per_m_k": {"100 K": 0.39, "150 K": 0.514, "200 K": 0.595, "250 K": 0.651, "300 K": 0.693, "400 K": 0.749, "500 K": 0.784, "600 K": 0.807}}, "dielectric_response": {"method": "Perturbation theory in r²SCAN+rVV10 by our DFT code, on a shifted 2×2×2 mesh, with the ions' part from the harmonic modes at Γ. One soft mode can dominate that part in a cell.", "known_error": "These weren't themselves checked against measurements. In 356 oxide cells both constants were a median 2% above those of a method in VASP, whose static constant erred by about 25% against measured oxides. That one was 1.6 to 1.8 times too high for five of nine films with much La or Zr, and only 0.4 to 0.6 of the four highest measured constants, those of Nb₂O₅, SrTa₂O₆, LaLuO₃ and a bismuth borate.", "electronic_dielectric_constant": 2.26, "static_dielectric_constant": 6.83, "mean_born_charges_e": {"K": 1.17, "Mg": 1.92, "O": -1.62, "Si": 3.01}}, "run_times": ["r²SCAN+rVV10 relaxation, perturbation theory with a field and Allen–Feldman sums in our DFT code (98 atoms): 452 s on 16 vCPUs (AMD EPYC)."]}